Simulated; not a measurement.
{"material": "amorphous La₀.₉Si₀.₁O₁.₅₅ on Si", "family": "amorphous insulators on silicon, germanium and other cubic channels", "design": {"channel": "Si", "host": "La", "guest": "Si", "share": 0.1, "nitrogen": 0}, "what": "one cell of amorphous La₀.₉Si₀.₁O₁.₅₅", "formula": "La34O59Si4", "method": "Quenched from the melt with the learned potential PET-MAD, which also gave the vibrations, and relaxed with its cell in r²SCAN (our DFT code). The gap with vibrations is from one snapshot, so its difference from the gap at rest is noisy. A gap is at Γ. It passes over one filled level for every 20 anions, and up to as many empty ones that are spread over fewer than ten atoms. The optical permittivity is from r²SCAN in VASP.", "check_against_measurements": {"summary": "This method failed its check, against internal photoemission from one group on 12 channels and photoemission from seven groups on silicon. Between channels, a change in the insulator's conduction edge over the channel's valence edge was 0.68 eV off (root mean square), where 0.5 was allowed and predicting no change gives 0.70. A change of insulator was 0.69 eV off for electrons, against 0.64, and 0.87 for holes, against 0.92. Without silica, both were about twice as far off as predicting no change. Against internal photoemission, the conduction edges of insulators other than silica lay 0.5 eV too low on silicon, on average, and 0.5 eV too high on germanium. Barriers for holes were 0.7 eV too high on average, and Al₂O₃'s and HfO₂'s on silicon 0.9 to 2.3 eV too high. Nine of the alloy channels weren't compared, SiGe among them. The channel's gap, which the barrier for electrons subtracts, is unchecked, as are the density, the permittivity and the bonds.", "properties": {}}, "caveats": ["By our own rule, a cell is partly crystallised if its cations' strongest Bragg peak is over half a perfect crystal's. Glassy ones have 0.15 to 0.4 of it, and some lie between.", "The hybrid's gaps of these glasses can miss those of real films by about 2 eV either way. Silica's is 9.9 eV against a measured 8.9 (Afanas'ev and Stesmans, 2000)."], "quench_ps": 13.8, "partly_crystallised": false, "density_g_cm3": 5.978, "optical_permittivity_zz": 4.083, "gap_ev": {"r2scan": 3.944, "hse06": 4.955, "dielectric_dependent_pbe0": 5.65, "dielectric_dependent_pbe0_with_vibrations": 5.516}, "cations": {"La": {"anions_around": 6.529, "median_bond_angstrom": 2.474}, "Si": {"anions_around": 4.0, "median_bond_angstrom": 1.643}}, "largest_force_left_ev_angstrom": 0.049, "structure_from_learned_potential": {"lattice_angstrom": [[11.688, 0.0, 0.0], [0.0, 11.688, 0.0], [0.0, 0.0, 11.688]], "sites_fractional": [["O", 0.8751, 0.8504, 0.335], ["La", 0.8083, 0.4457, 0.3308], ["O", 0.8833, 0.424, 0.1465], ["O", 0.6716, 0.109, 0.7046], ["La", 0.8706, 0.0178, 0.1334], ["O", 0.2806, 0.5947, 0.7171], ["O", 0.5329, 0.6097, 0.5377], ["La", 0.3485, 0.5106, 0.556], ["O", 0.7411, 0.0715, 0.2708], ["O", 0.2501, 0.9251, 0.4713], ["O", 0.7385, 0.8536, 0.13], ["O", 0.0734, 0.7675, 0.2161], ["O", 0.2321, 0.005, 0.2204], ["O", 0.3313, 0.0508, 0.0286], ["La", 0.1143, 0.691, 0.6466], ["La", 0.3827, 0.2233, 0.7226], ["O", 0.5079, 0.2612, 0.8826], ["O", 0.9092, 0.1998, 0.0699], ["La", 0.0732, 0.9137, 0.3536], ["Si", 0.7754, 0.1984, 0.7287], ["O", 0.1264, 0.1328, 0.4921], ["O", 0.1159, 0.4894, 0.1244], ["La", 0.8367, 0.9176, 0.6917], ["La", 0.3874, 0.8228, 0.8097], ["La", 0.5532, 0.0046, 0.5791], ["O", 0.2338, 0.3886, 0.3654], ["O", 0.0939, 0.0064, 0.0335], ["O", 0.4452, 0.0175, 0.7591], ["O", 0.1954, 0.8427, 0.7547], ["O", 0.5062, 0.6108, 0.0248], ["O", 0.9612, 0.3157, 0.3749], ["O", 0.9567, 0.5955, 0.3626], ["La", 0.6701, 0.8855, 0.3229], ["La", 0.3113, 0.1028, 0.4022], ["O", 0.5161, 0.8756, 0.9662], ["Si", 0.5645, 0.7122, 0.6265], ["La", 0.2838, 0.5855, 0.0382], ["O", 0.7291, 0.9109, 0.8548], ["O", 0.4845, 0.9824, 0.3821], ["La", 0.1767, 0.432, 0.7997], ["La", 0.8816, 0.7131, 0.1975], ["O", 0.5956, 0.1729, 0.0813], ["O", 0.5613, 0.677, 0.7627], ["O", 0.7804, 0.5133, 0.5407], ["O", 0.5161, 0.7766, 0.2641], ["La", 0.3892, 0.2608, 0.0441], ["La", 0.9635, 0.5311, 0.9947], ["O", 0.3661, 0.4385, 0.1768], ["O", 0.3847, 0.2412, 0.266], ["O", 0.0088, 0.876, 0.5554], ["La", 0.393, 0.8645, 0.1224], ["La", 0.6181, 0.3957, 0.5444], ["La", 0.0888, 0.322, 0.5277], ["O", 0.8929, 0.1564, 0.6624], ["O", 0.9047, 0.7275, 0.993], ["La", 0.5919, 0.0602, 0.9006], ["O", 0.9883, 0.378, 0.8661], ["La", 0.862, 0.4956, 0.7253], ["La", 0.8442, 0.7011, 0.4928], ["O", 0.7935, 0.188, 0.8673], ["La", 0.5313, 0.4817, 0.8588], ["O", 0.4607, 0.8083, 0.6083], ["La", 0.8594, 0.1283, 0.4343], ["La", 0.5364, 0.578, 0.2216], ["O", 0.46, 0.4243, 0.3815], ["La", 0.3779, 0.7886, 0.4166], ["La", 0.0085, 0.1652, 0.8839], ["Si", 0.3574, 0.3751, 0.3001], ["La", 0.7455, 0.3215, 0.0283], ["La", 0.5936, 0.2057, 0.2757], ["La", 0.1466, 0.5946, 0.2983], ["O", 0.4823, 0.4069, 0.6827], ["O", 0.7421, 0.3279, 0.6917], ["O", 0.2803, 0.7846, 0.9834], ["O", 0.9056, 0.6939, 0.6865], ["La", 0.039, 0.2939, 0.194], ["O", 0.443, 0.1701, 0.5416], ["O", 0.7436, 0.9867, 0.5072], ["La", 0.6839, 0.7566, 0.9573], ["O", 0.2271, 0.6593, 0.4751], ["O", 0.7163, 0.2718, 0.4194], ["O", 0.3385, 0.4215, 0.9262], ["O", 0.0483, 0.4872, 0.6452], ["La", 0.134, 0.0058, 0.6527], ["O", 0.648, 0.3876, 0.2001], ["O", 0.2565, 0.3535, 0.6246], ["O", 0.1171, 0.6113, 0.8993], ["O", 0.7205, 0.6359, 0.3031], ["Si", 0.2073, 0.0629, 0.0939], ["O", 0.1732, 0.1847, 0.7731], ["O", 0.679, 0.7814, 0.5902], ["La", 0.0825, 0.8231, 0.9306], ["O", 0.9841, 0.0777, 0.277], ["O", 0.3186, 0.6805, 0.2246], ["O", 0.1866, 0.2021, 0.0907], ["O", 0.9957, 0.9729, 0.8052], ["O", 0.7402, 0.4939, 0.9091]]}, "structure_after_r2scan": {"lattice_angstrom": [[11.874, -0.22, -0.102], [-0.22, 11.315, -0.087], [-0.102, -0.087, 11.953]], "sites_fractional": [["O", 0.8764, 0.8628, 0.3253], ["La", 0.8092, 0.4458, 0.3423], ["O", 0.8828, 0.4399, 0.1576], ["O", 0.6798, 0.0935, 0.7054], ["La", 0.8735, 0.0114, 0.1308], ["O", 0.2786, 0.6122, 0.715], ["O", 0.5592, 0.5928, 0.5533], ["La", 0.3628, 0.5242, 0.5678], ["O", 0.7441, 0.0702, 0.2622], ["O", 0.252, 0.9277, 0.4709], ["O", 0.738, 0.8388, 0.1279], ["O", 0.0672, 0.7685, 0.2235], ["O", 0.2271, 0.0131, 0.2284], ["O", 0.3209, 0.0492, 0.0369], ["La", 0.1133, 0.6951, 0.6268], ["La", 0.381, 0.2227, 0.7246], ["O", 0.5039, 0.2579, 0.885], ["O", 0.9094, 0.204, 0.0672], ["La", 0.0717, 0.9242, 0.3534], ["Si", 0.7782, 0.1962, 0.7305], ["O", 0.1264, 0.1346, 0.4903], ["O", 0.1172, 0.4899, 0.1249], ["La", 0.8349, 0.921, 0.7042], ["La", 0.379, 0.8125, 0.8001], ["La", 0.553, 0.0025, 0.5745], ["O", 0.226, 0.3714, 0.3471], ["O", 0.0882, 0.9987, 0.0425], ["O", 0.4453, 0.0137, 0.7513], ["O", 0.1911, 0.8465, 0.7472], ["O", 0.5103, 0.6054, 0.031], ["O", 0.9563, 0.3171, 0.3758], ["O", 0.9585, 0.6077, 0.3797], ["La", 0.6709, 0.8789, 0.3139], ["La", 0.3157, 0.1121, 0.4076], ["O", 0.5162, 0.874, 0.9596], ["Si", 0.5704, 0.7071, 0.6364], ["La", 0.2811, 0.5805, 0.0403], ["O", 0.7402, 0.9145, 0.8692], ["O", 0.4837, 0.9904, 0.3764], ["La", 0.1758, 0.4336, 0.7918], ["La", 0.8835, 0.7073, 0.1999], ["O", 0.5979, 0.1682, 0.077], ["O", 0.5486, 0.6743, 0.7685], ["O", 0.7843, 0.5103, 0.5404], ["O", 0.5116, 0.7726, 0.2586], ["La", 0.3844, 0.2583, 0.0428], ["La", 0.9658, 0.5258, 0.9935], ["O", 0.3653, 0.4372, 0.1731], ["O", 0.3913, 0.2395, 0.2646], ["O", 0.0025, 0.8836, 0.5497], ["La", 0.3973, 0.8658, 0.1114], ["La", 0.6139, 0.3832, 0.5494], ["La", 0.0972, 0.3317, 0.5138], ["O", 0.8919, 0.1542, 0.6662], ["O", 0.9132, 0.7252, 0.9959], ["La", 0.5943, 0.0582, 0.8953], ["O", 0.9909, 0.3783, 0.8583], ["La", 0.8674, 0.4974, 0.7188], ["La", 0.8374, 0.7141, 0.494], ["O", 0.7938, 0.1928, 0.8665], ["La", 0.5343, 0.4758, 0.8658], ["O", 0.4657, 0.7921, 0.5956], ["La", 0.8554, 0.1211, 0.4293], ["La", 0.543, 0.5708, 0.2218], ["O", 0.4455, 0.4411, 0.38], ["La", 0.3717, 0.7937, 0.4017], ["La", 0.0085, 0.1692, 0.8883], ["Si", 0.3533, 0.3752, 0.2948], ["La", 0.7461, 0.3224, 0.0361], ["La", 0.5931, 0.1952, 0.2704], ["La", 0.1412, 0.5961, 0.2974], ["O", 0.4834, 0.4042, 0.6902], ["O", 0.7385, 0.3247, 0.6913], ["O", 0.2821, 0.7835, 0.9762], ["O", 0.9146, 0.6975, 0.6852], ["La", 0.0374, 0.2943, 0.1988], ["O", 0.4547, 0.1789, 0.5471], ["O", 0.7336, 0.9744, 0.4941], ["La", 0.6832, 0.7507, 0.9576], ["O", 0.233, 0.6497, 0.4699], ["O", 0.7116, 0.2643, 0.4197], ["O", 0.3339, 0.4169, 0.9222], ["O", 0.0483, 0.4871, 0.6414], ["La", 0.1282, 0.0146, 0.6533], ["O", 0.6482, 0.388, 0.2055], ["O", 0.2615, 0.3584, 0.6175], ["O", 0.1198, 0.6046, 0.905], ["O", 0.7211, 0.646, 0.3157], ["Si", 0.2004, 0.0628, 0.1026], ["O", 0.1724, 0.1931, 0.7779], ["O", 0.6864, 0.7832, 0.6243], ["La", 0.0841, 0.8203, 0.923], ["O", 0.9853, 0.0887, 0.2713], ["O", 0.3026, 0.6922, 0.2217], ["O", 0.1822, 0.2059, 0.092], ["O", 0.9993, 0.9753, 0.8068], ["O", 0.7389, 0.4961, 0.9161]]}, "run_times": ["r²SCAN and HSE06 on the channel's crystal in our DFT code (8 atoms): 26 s on 16 vCPUs (Intel Xeon).", "melt, quench and vibrations of the glass with PET-MAD, 6 runs (97 atoms): 786 to 857 s each on 4 vCPUs (Intel Xeon).", "r²SCAN relaxation of the glass in our DFT code, 6 runs (97 atoms): 129 to 767 s each on 16 vCPUs (AMD EPYC, Intel Xeon).", "levels of the glass in our DFT code, once with HSE06 and twice with dielectric-dependent PBE0, 6 runs (97 atoms): 252 to 488 s each on 16 vCPUs (AMD EPYC, Intel Xeon).", "melt and quench of the insulator on the channel with PET-MAD, 10 runs (206 atoms): 1,014 to 1,780 s each on 16 vCPUs (AMD EPYC).", "r²SCAN relaxation of the stack in our DFT code, 10 runs (206 atoms): 138 to 245 s each on 16 vCPUs (AMD EPYC, Intel Xeon)."]}